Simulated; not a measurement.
{"material": "amorphous Tb₀.₉Ta₀.₁O₁.₃₇N₀.₁₅ on GaN", "family": "amorphous insulators on GaN and silicon carbide", "design": {"channel": "GaN", "host": "Tb", "guest": "Ta", "share": 0.1, "nitrogen": 0.1}, "what": "one periodic stack of amorphous Tb₀.₉Ta₀.₁O₁.₃₇N₀.₁₅ and GaN(0001), with two interfaces", "formula": "Ga120Ta4Tb37H18N127O64", "method": "Quenched from the melt with the learned potential PET-MAD, and partly relaxed in r²SCAN (our DFT code) with the channel's inner planes held. The barriers use this stack's line-up, HSE06 edges for the channel, and dielectric-dependent PBE0 edges for the vibrating glass. The channel is two mirrored halves, whose backs are capped with hydrogen and face each other across a gap.", "check_against_measurements": {"summary": "Barriers for holes were compared with 18 photoemission values from three groups, mostly of simple oxides on GaN. A change of insulator within one group's values was 0.63 eV off, against 1.03 eV for predicting no change, but among the metal oxides alone it was hardly better than predicting no change. Barriers for electrons failed the same check (1.6 eV off, no better than no change), and oxynitrides, the interface's own dipole and the other properties are unchecked.", "properties": {"barrier for holes": {"bar": "missed, with an error in a change of 0.63 eV, where 0.5 was allowed and predicting no change gives 1.03", "least_change_taken_as_resolved": "0.65 eV"}}, "failed": {"barrier for electrons": "an error in a change of 1.63 eV, against a bar of 0.50 and 1.60 for predicting no change"}}, "known_limit": "Against 12 measured cases on GaN and SiC, ten of this method's conduction edges were within about 0.8 eV, as often high as low. MgO's was about 3 eV too low, and that of an oxide of Al and Ti 1.5 eV too high. So a change in the barrier for electrons between insulators was no better than predicting none. Where our DFT code holds a lanthanide's 4f shell in the core, it uses pslibrary's PAW files with an added f projector. That projector was set by agreement with VASP, so a repeat in VASP isn't wholly independent.", "caveats": ["The learned potential treated Tb as Y. DFT has Tb with its 4f shell in the core, so the edges leave out any 4f levels.", "By our own rule, a cell is partly crystallised if its cations' strongest Bragg peak is over half a perfect crystal's. Glassy ones have 0.15 to 0.4 of it, and some lie between.", "The hybrid's gaps of these glasses can miss those of real films by about 2 eV either way. Silica's is 9.9 eV against a measured 8.9 (Afanas'ev and Stesmans, 2000), and MgO's barriers on GaN are 2.3 eV for holes and 0.1 for electrons, against a measured 1.2 and 2.8 (Supardan and colleagues, 2019)."], "quench_ps": 13.8, "partly_crystallised": false, "strongest_bragg_peak_of_the_cations": 0.386, "barriers_ev": {"electrons": 2.142, "holes": -0.624}, "r2scan_gap_at_one_k_point_ev": 1.324, "largest_force_left_ev_angstrom": 0.074, "structure_from_learned_potential": {"lattice_angstrom": [[9.567, 5.524, 0.0], [-9.567, 5.524, 0.0], [0.0, 0.0, 48.559]], "sites_fractional": [["Ga", 0.0217, 0.4924, 0.5793], ["Ga", 0.1639, 0.8328, 0.5707], ["Ga", 0.9893, 0.0027, 0.5816], ["Ga", 0.164, 0.3478, 0.5795], ["Ga", 0.3332, 0.6443, 0.5839], ["Ga", 0.3345, 0.1757, 0.5721], ["Ga", 0.5057, 0.5222, 0.5769], ["Ga", 0.6478, 0.8165, 0.5783], ["Ga", 0.4952, 0.9949, 0.5779], ["Ga", 0.6834, 0.3299, 0.5789], ["Ga", 0.837, 0.6666, 0.578], ["Ga", 0.8181, 0.1773, 0.5802], ["N", 0.173, 0.6708, 0.5653], ["N", 0.3304, 0.0047, 0.5649], ["N", 0.1629, 0.1719, 0.5677], ["N", 0.3341, 0.4928, 0.5625], ["N", 0.487, 0.8263, 0.5648], ["N", 0.5102, 0.3432, 0.5694], ["N", 0.6778, 0.67, 0.5624], ["N", 0.8189, 0.9995, 0.5682], ["N", 0.6517, 0.1579, 0.562], ["N", 0.8476, 0.5037, 0.5657], ["N", 0.9993, 0.8401, 0.5656], ["N", 0.9919, 0.3209, 0.5631], ["Ga", 0.168, 0.6646, 0.5245], ["Ga", 0.3355, 0.0006, 0.5232], ["Ga", 0.1632, 0.1677, 0.525], ["Ga", 0.3329, 0.4999, 0.5237], ["Ga", 0.4977, 0.8315, 0.5252], ["Ga", 0.5043, 0.3373, 0.5246], ["Ga", 0.6683, 0.6678, 0.5233], ["Ga", 0.8297, 0.0003, 0.5264], ["Ga", 0.6659, 0.1653, 0.5234], ["Ga", 0.8364, 0.5009, 0.5252], ["Ga", 0.9974, 0.8341, 0.5242], ["Ga", 0.9983, 0.3314, 0.524], ["N", 0.0, 0.5, 0.5111], ["N", 0.1667, 0.8333, 0.5111], ["N", 0.0, 0.0, 0.5111], ["N", 0.1667, 0.3333, 0.5111], ["N", 0.3333, 0.6667, 0.5111], ["N", 0.3333, 0.1667, 0.5111], ["N", 0.5, 0.5, 0.5111], ["N", 0.6667, 0.8333, 0.5111], ["N", 0.5, 0.0, 0.5111], ["N", 0.6667, 0.3333, 0.5111], ["N", 0.8333, 0.6667, 0.5111], ["N", 0.8333, 0.1667, 0.5111], ["Ga", 0.0, 0.5, 0.4708], ["Ga", 0.1667, 0.8333, 0.4708], ["Ga", 0.0, 0.0, 0.4708], ["Ga", 0.1667, 0.3333, 0.4708], ["Ga", 0.3333, 0.6667, 0.4708], ["Ga", 0.3333, 0.1667, 0.4708], ["Ga", 0.5, 0.5, 0.4708], ["Ga", 0.6667, 0.8333, 0.4708], ["Ga", 0.5, 0.0, 0.4708], ["Ga", 0.6667, 0.3333, 0.4708], ["Ga", 0.8333, 0.6667, 0.4708], ["Ga", 0.8333, 0.1667, 0.4708], ["N", 0.1667, 0.6667, 0.4576], ["N", 0.3333, 1.0, 0.4576], ["N", 0.1667, 0.1667, 0.4576], ["N", 0.3333, 0.5, 0.4576], ["N", 0.5, 0.8333, 0.4576], ["N", 0.5, 0.3333, 0.4576], ["N", 0.6667, 0.6667, 0.4576], ["N", 0.8333, 1.0, 0.4576], ["N", 0.6667, 0.1667, 0.4576], ["N", 0.8333, 0.5, 0.4576], ["N", 0.0, 0.8333, 0.4576], ["N", 1.0, 0.3333, 0.4576], ["Ga", 0.1667, 0.6667, 0.4173], ["Ga", 0.3333, 1.0, 0.4173], ["Ga", 0.1667, 0.1667, 0.4173], ["Ga", 0.3333, 0.5, 0.4173], ["Ga", 0.5, 0.8333, 0.4173], ["Ga", 0.5, 0.3333, 0.4173], ["Ga", 0.6667, 0.6667, 0.4173], ["Ga", 0.8333, 1.0, 0.4173], ["Ga", 0.6667, 0.1667, 0.4173], ["Ga", 0.8333, 0.5, 0.4173], ["Ga", 0.0, 0.8333, 0.4173], ["Ga", 1.0, 0.3333, 0.4173], ["N", 0.0, 0.5, 0.4042], ["N", 0.1667, 0.8333, 0.4042], ["N", 0.0, 0.0, 0.4042], ["N", 0.1667, 0.3333, 0.4042], ["N", 0.3333, 0.6667, 0.4042], ["N", 0.3333, 0.1667, 0.4042], ["N", 0.5, 0.5, 0.4042], ["N", 0.6667, 0.8333, 0.4042], ["N", 0.5, 0.0, 0.4042], ["N", 0.6667, 0.3333, 0.4042], ["N", 0.8333, 0.6667, 0.4042], ["N", 0.8333, 0.1667, 0.4042], ["Ga", 0.0, 0.5, 0.3639], ["Ga", 0.1667, 0.8333, 0.3639], ["Ga", 0.0, 0.0, 0.3639], ["Ga", 0.1667, 0.3333, 0.3639], ["Ga", 0.3333, 0.6667, 0.3639], ["Ga", 0.3333, 0.1667, 0.3639], ["Ga", 0.5, 0.5, 0.3639], ["Ga", 0.6667, 0.8333, 0.3639], ["Ga", 0.5, 0.0, 0.3639], ["Ga", 0.6667, 0.3333, 0.3639], ["Ga", 0.8333, 0.6667, 0.3639], ["Ga", 0.8333, 0.1667, 0.3639], ["N", 0.1667, 0.6667, 0.3507], ["N", 0.3333, 1.0, 0.3507], ["N", 0.1667, 0.1667, 0.3507], ["N", 0.3333, 0.5, 0.3507], ["N", 0.5, 0.8333, 0.3507], ["N", 0.5, 0.3333, 0.3507], ["N", 0.6667, 0.6667, 0.3507], ["N", 0.8333, 1.0, 0.3507], ["N", 0.6667, 0.1667, 0.3507], ["N", 0.8333, 0.5, 0.3507], ["N", 0.0, 0.8333, 0.3507], ["N", 1.0, 0.3333, 0.3507], ["H", 0.3333, 1.0, 0.3297], ["H", 0.1667, 0.1667, 0.3297], ["H", 0.3333, 0.5, 0.3297], ["H", 0.5, 0.8333, 0.3297], ["H", 0.6667, 0.6667, 0.3297], ["H", 0.6667, 0.1667, 0.3297], ["H", 0.8333, 0.5, 0.3297], ["H", 0.0, 0.8333, 0.3297], ["H", 1.0, 0.3333, 0.3297], ["Ga", 0.001, 0.4975, 0.0072], ["Ga", 0.1751, 0.8311, 0.0], ["Ga", 0.9951, 0.9908, 0.9963], ["Ga", 0.1722, 0.3346, 0.9988], ["Ga", 0.3368, 0.663, 0.0007], ["Ga", 0.3348, 0.1643, 0.0071], ["Ga", 0.5049, 0.4965, 0.0008], ["Ga", 0.6612, 0.8261, 0.998], ["Ga", 0.5084, 0.0038, 0.0005], ["Ga", 0.6708, 0.3289, 0.0019], ["Ga", 0.8375, 0.6668, 0.9978], ["Ga", 0.8396, 0.1592, 0.9972], ["N", 0.1693, 0.6632, 0.0141], ["N", 0.3379, 0.999, 0.0141], ["N", 0.164, 0.1621, 0.0113], ["N", 0.3365, 0.4957, 0.0136], ["N", 0.4996, 0.8326, 0.0136], ["N", 0.5033, 0.3289, 0.0147], ["N", 0.6711, 0.6648, 0.0128], ["N", 0.8331, 0.9928, 0.0122], ["N", 0.678, 0.1658, 0.0137], ["N", 0.8356, 0.5009, 0.0139], ["N", 0.0061, 0.8318, 0.0119], ["N", 0.003, 0.3296, 0.0125], ["Ga", 0.1687, 0.6679, 0.0545], ["Ga", 0.3342, 0.9984, 0.0545], ["Ga", 0.1638, 0.1654, 0.0534], ["Ga", 0.3338, 0.4995, 0.0535], ["Ga", 0.501, 0.8334, 0.0534], ["Ga", 0.5016, 0.3345, 0.0548], ["Ga", 0.668, 0.6676, 0.0529], ["Ga", 0.8327, 0.9984, 0.0524], ["Ga", 0.6687, 0.166, 0.0535], ["Ga", 0.8325, 0.5013, 0.0543], ["Ga", 0.0003, 0.8333, 0.0524], ["Ga", 0.9996, 0.3304, 0.0538], ["N", 0.0, 0.5, 0.0667], ["N", 0.1667, 0.8333, 0.0667], ["N", 0.0, 0.0, 0.0667], ["N", 0.1667, 0.3333, 0.0667], ["N", 0.3333, 0.6667, 0.0667], ["N", 0.3333, 0.1667, 0.0667], ["N", 0.5, 0.5, 0.0667], ["N", 0.6667, 0.8333, 0.0667], ["N", 0.5, 0.0, 0.0667], ["N", 0.6667, 0.3333, 0.0667], ["N", 0.8333, 0.6667, 0.0667], ["N", 0.8333, 0.1667, 0.0667], ["Ga", 0.0, 0.5, 0.107], ["Ga", 0.1667, 0.8333, 0.107], ["Ga", 0.0, 0.0, 0.107], ["Ga", 0.1667, 0.3333, 0.107], ["Ga", 0.3333, 0.6667, 0.107], ["Ga", 0.3333, 0.1667, 0.107], ["Ga", 0.5, 0.5, 0.107], ["Ga", 0.6667, 0.8333, 0.107], ["Ga", 0.5, 0.0, 0.107], ["Ga", 0.6667, 0.3333, 0.107], ["Ga", 0.8333, 0.6667, 0.107], ["Ga", 0.8333, 0.1667, 0.107], ["N", 0.1667, 0.6667, 0.1202], ["N", 0.3333, 1.0, 0.1202], ["N", 0.1667, 0.1667, 0.1202], ["N", 0.3333, 0.5, 0.1202], ["N", 0.5, 0.8333, 0.1202], ["N", 0.5, 0.3333, 0.1202], ["N", 0.6667, 0.6667, 0.1202], ["N", 0.8333, 1.0, 0.1202], ["N", 0.6667, 0.1667, 0.1202], ["N", 0.8333, 0.5, 0.1202], ["N", 0.0, 0.8333, 0.1202], ["N", 1.0, 0.3333, 0.1202], ["Ga", 0.1667, 0.6667, 0.1605], ["Ga", 0.3333, 1.0, 0.1605], ["Ga", 0.1667, 0.1667, 0.1605], ["Ga", 0.3333, 0.5, 0.1605], ["Ga", 0.5, 0.8333, 0.1605], ["Ga", 0.5, 0.3333, 0.1605], ["Ga", 0.6667, 0.6667, 0.1605], ["Ga", 0.8333, 1.0, 0.1605], ["Ga", 0.6667, 0.1667, 0.1605], ["Ga", 0.8333, 0.5, 0.1605], ["Ga", 0.0, 0.8333, 0.1605], ["Ga", 1.0, 0.3333, 0.1605], ["N", 0.0, 0.5, 0.1736], ["N", 0.1667, 0.8333, 0.1736], ["N", 0.0, 0.0, 0.1736], ["N", 0.1667, 0.3333, 0.1736], ["N", 0.3333, 0.6667, 0.1736], ["N", 0.3333, 0.1667, 0.1736], ["N", 0.5, 0.5, 0.1736], ["N", 0.6667, 0.8333, 0.1736], ["N", 0.5, 0.0, 0.1736], ["N", 0.6667, 0.3333, 0.1736], ["N", 0.8333, 0.6667, 0.1736], ["N", 0.8333, 0.1667, 0.1736], ["Ga", 0.0, 0.5, 0.2139], ["Ga", 0.1667, 0.8333, 0.2139], ["Ga", 0.0, 0.0, 0.2139], ["Ga", 0.1667, 0.3333, 0.2139], ["Ga", 0.3333, 0.6667, 0.2139], ["Ga", 0.3333, 0.1667, 0.2139], ["Ga", 0.5, 0.5, 0.2139], ["Ga", 0.6667, 0.8333, 0.2139], ["Ga", 0.5, 0.0, 0.2139], ["Ga", 0.6667, 0.3333, 0.2139], ["Ga", 0.8333, 0.6667, 0.2139], ["Ga", 0.8333, 0.1667, 0.2139], ["N", 0.1667, 0.6667, 0.2271], ["N", 0.3333, 1.0, 0.2271], ["N", 0.1667, 0.1667, 0.2271], ["N", 0.3333, 0.5, 0.2271], ["N", 0.5, 0.8333, 0.2271], ["N", 0.5, 0.3333, 0.2271], ["N", 0.6667, 0.6667, 0.2271], ["N", 0.8333, 1.0, 0.2271], ["N", 0.6667, 0.1667, 0.2271], ["N", 0.8333, 0.5, 0.2271], ["N", 0.0, 0.8333, 0.2271], ["N", 1.0, 0.3333, 0.2271], ["H", 0.3333, 1.0, 0.2481], ["H", 0.1667, 0.1667, 0.2481], ["H", 0.3333, 0.5, 0.2481], ["H", 0.5, 0.8333, 0.2481], ["H", 0.6667, 0.6667, 0.2481], ["H", 0.6667, 0.1667, 0.2481], ["H", 0.8333, 0.5, 0.2481], ["H", 0.0, 0.8333, 0.2481], ["H", 1.0, 0.3333, 0.2481], ["O", 0.5723, 0.3321, 0.7772], ["Tb", 0.8789, 0.9836, 0.8574], ["Tb", 0.5311, 0.1704, 0.8765], ["O", 0.4302, 0.8095, 0.8082], ["Tb", 0.784, 0.9295, 0.9316], ["O", 0.6856, 0.3365, 0.965], ["O", 0.5043, 0.4686, 0.9641], ["Tb", 0.9132, 0.4062, 0.7036], ["O", 0.5949, 0.5383, 0.7179], ["O", 0.7317, 0.0527, 0.6484], ["O", 0.8076, 0.5541, 0.8618], ["O", 0.3454, 0.6719, 0.6648], ["Ta", 0.782, 0.0277, 0.7472], ["Tb", 0.8972, 0.0149, 0.6557], ["Tb", 0.6757, 0.4867, 0.938], ["N", 0.3391, 0.65, 0.7229], ["O", 0.2963, 0.1526, 0.8007], ["Tb", 0.2658, 0.7705, 0.6943], ["O", 0.3792, 0.6833, 0.9071], ["N", 0.7795, 0.2899, 0.609], ["O", 0.1236, 0.9168, 0.7692], ["O", 0.6231, 0.993, 0.914], ["Tb", 0.3435, 0.0812, 0.7605], ["Tb", 0.3812, 0.5217, 0.9362], ["O", 0.6161, 0.5425, 0.8237], ["O", 0.0872, 0.1987, 0.6723], ["O", 0.0941, 0.9973, 0.859], ["Tb", 0.4465, 0.8057, 0.7606], ["N", 0.1666, 0.4861, 0.6072], ["O", 0.1804, 0.4462, 0.8279], ["O", 0.9865, 0.4613, 0.7471], ["Tb", 0.2678, 0.5193, 0.8717], ["N", 0.6369, 0.9062, 0.7236], ["O", 0.5224, 0.0302, 0.9635], ["O", 0.9611, 0.4771, 0.8123], ["Tb", 0.5581, 0.0655, 0.7152], ["O", 0.0068, 0.1474, 0.8248], ["O", 0.1772, 0.3426, 0.9605], ["O", 0.2081, 0.6534, 0.7701], ["Tb", 0.8614, 0.6309, 0.8194], ["Ta", 0.9824, 0.309, 0.8251], ["O", 0.6301, 0.8087, 0.9611], ["N", 0.3655, 0.23, 0.7245], ["O", 0.4392, 0.4792, 0.6683], ["O", 0.7028, 0.9327, 0.781], ["O", 0.2413, 0.378, 0.7536], ["Tb", 0.6076, 0.0423, 0.8098], ["Tb", 0.7046, 0.1916, 0.9383], ["O", 0.9943, 0.4533, 0.6617], ["Tb", 0.6237, 0.1656, 0.646], ["O", 0.2147, 0.361, 0.9064], ["Tb", 0.5347, 0.8486, 0.8773], ["Tb", 0.164, 0.838, 0.8723], ["O", 0.3985, 0.9421, 0.8735], ["O", 0.9806, 0.1073, 0.9068], ["O", 0.2108, 0.8314, 0.9632], ["Tb", 0.1966, 0.6573, 0.8164], ["Tb", 0.8656, 0.4868, 0.6329], ["O", 0.9782, 0.9651, 0.9588], ["Tb", 0.0467, 0.71, 0.7515], ["Ta", 0.1872, 0.5058, 0.7422], ["N", 0.5187, 0.6706, 0.6068], ["Tb", 0.1517, 0.2141, 0.7164], ["O", 0.8564, 0.5931, 0.7744], ["Tb", 0.9268, 0.4859, 0.8846], ["Tb", 0.5311, 0.6784, 0.6996], ["O", 0.9236, 0.2987, 0.8607], ["Tb", 0.1896, 0.4423, 0.6573], ["Tb", 0.6021, 0.7362, 0.8119], ["O", 0.3324, 0.6534, 0.9636], ["O", 0.4679, 0.9678, 0.6744], ["Tb", 0.5223, 0.8447, 0.6425], ["O", 0.8251, 0.2158, 0.7992], ["O", 0.6766, 0.7801, 0.663], ["O", 0.6775, 0.952, 0.8427], ["O", 0.959, 0.3699, 0.9208], ["O", 0.5456, 0.5215, 0.9094], ["O", 0.3363, 0.9092, 0.7295], ["Tb", 0.5217, 0.3597, 0.6914], ["O", 0.1509, 0.6233, 0.8643], ["O", 0.1101, 0.3962, 0.7077], ["Tb", 0.0888, 0.986, 0.8103], ["O", 0.9753, 0.0001, 0.6183], ["O", 0.8432, 0.8239, 0.8255], ["O", 0.0444, 0.6522, 0.7075], ["O", 0.5244, 0.0435, 0.7674], ["Tb", 0.3984, 0.8403, 0.94], ["Tb", 0.208, 0.1571, 0.8892], ["N", 0.8737, 0.1576, 0.9582], ["O", 0.6892, 0.3282, 0.9064], ["O", 0.8501, 0.6606, 0.9601], ["O", 0.6734, 0.2676, 0.692], ["O", 0.0984, 0.7891, 0.8256], ["O", 0.012, 0.6944, 0.9043], ["O", 0.4899, 0.9927, 0.6156], ["O", 0.2178, 0.9935, 0.91], ["O", 0.5883, 0.2005, 0.8345], ["O", 0.4772, 0.6487, 0.8546], ["Ta", 0.029, 0.2595, 0.9326], ["O", 0.4079, 0.265, 0.8664], ["Tb", 0.4814, 0.4459, 0.7557], ["Tb", 0.6198, 0.5933, 0.6386], ["Tb", 0.7983, 0.3679, 0.7743], ["O", 0.7385, 0.8241, 0.8896], ["O", 0.9558, 0.054, 0.7357], ["O", 0.6539, 0.4075, 0.6488], ["Tb", 0.6432, 0.6033, 0.8709], ["Tb", 0.4834, 0.31, 0.8205], ["Tb", 0.0534, 0.8335, 0.9383], ["O", 0.8209, 0.6467, 0.6159], ["O", 0.5031, 0.6384, 0.7731], ["O", 0.7796, 0.1957, 0.7379]]}, "structure_after_r2scan": {"lattice_angstrom": [[9.567, 5.524, 0.0], [-9.567, 5.524, 0.0], [0.0, 0.0, 48.559]], "sites_fractional": [["Ga", 0.0213, 0.4922, 0.5796], ["Ga", 0.1637, 0.834, 0.5707], ["Ga", 0.9885, 0.0034, 0.5818], ["Ga", 0.1631, 0.3484, 0.5792], ["Ga", 0.3328, 0.6438, 0.5841], ["Ga", 0.3337, 0.1756, 0.5723], ["Ga", 0.505, 0.5226, 0.5767], ["Ga", 0.6463, 0.8167, 0.5781], ["Ga", 0.4951, 0.9964, 0.5774], ["Ga", 0.6832, 0.3302, 0.5788], ["Ga", 0.8358, 0.6685, 0.5779], ["Ga", 0.8179, 0.1786, 0.5803], ["N", 0.1719, 0.6716, 0.5652], ["N", 0.3298, 0.0054, 0.5645], ["N", 0.1625, 0.1722, 0.5675], ["N", 0.3336, 0.4935, 0.5622], ["N", 0.4867, 0.8277, 0.5645], ["N", 0.5093, 0.3432, 0.5688], ["N", 0.6766, 0.6709, 0.5622], ["N", 0.8181, 0.9998, 0.5682], ["N", 0.6522, 0.159, 0.5617], ["N", 0.8467, 0.5052, 0.5658], ["N", 0.999, 0.8415, 0.5655], ["N", 0.9911, 0.3212, 0.5628], ["Ga", 0.168, 0.6647, 0.5247], ["Ga", 0.3354, 0.0008, 0.5233], ["Ga", 0.1632, 0.168, 0.5252], ["Ga", 0.3329, 0.5, 0.5237], ["Ga", 0.4976, 0.8317, 0.5251], ["Ga", 0.5044, 0.3374, 0.5249], ["Ga", 0.6684, 0.668, 0.5233], ["Ga", 0.8293, 0.0006, 0.5266], ["Ga", 0.666, 0.1654, 0.5234], ["Ga", 0.8366, 0.5012, 0.5255], ["Ga", 0.9973, 0.8343, 0.5244], ["Ga", 0.9981, 0.3313, 0.524], ["N", 0.0, 0.5, 0.5111], ["N", 0.1667, 0.8333, 0.5111], ["N", 0.0, 0.0, 0.5111], ["N", 0.1667, 0.3333, 0.5111], ["N", 0.3333, 0.6667, 0.5111], ["N", 0.3333, 0.1667, 0.5111], ["N", 0.5, 0.5, 0.5111], ["N", 0.6667, 0.8333, 0.5111], ["N", 0.5, 0.0, 0.5111], ["N", 0.6667, 0.3333, 0.5111], ["N", 0.8333, 0.6667, 0.5111], ["N", 0.8333, 0.1667, 0.5111], ["Ga", 0.0, 0.5, 0.4708], ["Ga", 0.1667, 0.8333, 0.4708], ["Ga", 0.0, 0.0, 0.4708], ["Ga", 0.1667, 0.3333, 0.4708], ["Ga", 0.3333, 0.6667, 0.4708], ["Ga", 0.3333, 0.1667, 0.4708], ["Ga", 0.5, 0.5, 0.4708], ["Ga", 0.6667, 0.8333, 0.4708], ["Ga", 0.5, 0.0, 0.4708], ["Ga", 0.6667, 0.3333, 0.4708], ["Ga", 0.8333, 0.6667, 0.4708], ["Ga", 0.8333, 0.1667, 0.4708], ["N", 0.1667, 0.6667, 0.4576], ["N", 0.3333, 1.0, 0.4576], ["N", 0.1667, 0.1667, 0.4576], ["N", 0.3333, 0.5, 0.4576], ["N", 0.5, 0.8333, 0.4576], ["N", 0.5, 0.3333, 0.4576], ["N", 0.6667, 0.6667, 0.4576], ["N", 0.8333, 1.0, 0.4576], ["N", 0.6667, 0.1667, 0.4576], ["N", 0.8333, 0.5, 0.4576], ["N", 0.0, 0.8333, 0.4576], ["N", 1.0, 0.3333, 0.4576], ["Ga", 0.1667, 0.6667, 0.4173], ["Ga", 0.3333, 1.0, 0.4173], ["Ga", 0.1667, 0.1667, 0.4173], ["Ga", 0.3333, 0.5, 0.4173], ["Ga", 0.5, 0.8333, 0.4173], ["Ga", 0.5, 0.3333, 0.4173], ["Ga", 0.6667, 0.6667, 0.4173], ["Ga", 0.8333, 1.0, 0.4173], ["Ga", 0.6667, 0.1667, 0.4173], ["Ga", 0.8333, 0.5, 0.4173], ["Ga", 0.0, 0.8333, 0.4173], ["Ga", 1.0, 0.3333, 0.4173], ["N", 0.0, 0.5, 0.4042], ["N", 0.1667, 0.8333, 0.4042], ["N", 0.0, 0.0, 0.4042], ["N", 0.1667, 0.3333, 0.4042], ["N", 0.3333, 0.6667, 0.4042], ["N", 0.3333, 0.1667, 0.4042], ["N", 0.5, 0.5, 0.4042], ["N", 0.6667, 0.8333, 0.4042], ["N", 0.5, 0.0, 0.4042], ["N", 0.6667, 0.3333, 0.4042], ["N", 0.8333, 0.6667, 0.4042], ["N", 0.8333, 0.1667, 0.4042], ["Ga", 0.0, 0.5, 0.3639], ["Ga", 0.1667, 0.8333, 0.3639], ["Ga", 0.0, 0.0, 0.3639], ["Ga", 0.1667, 0.3333, 0.3639], ["Ga", 0.3333, 0.6667, 0.3639], ["Ga", 0.3333, 0.1667, 0.3639], ["Ga", 0.5, 0.5, 0.3639], ["Ga", 0.6667, 0.8333, 0.3639], ["Ga", 0.5, 0.0, 0.3639], ["Ga", 0.6667, 0.3333, 0.3639], ["Ga", 0.8333, 0.6667, 0.3639], ["Ga", 0.8333, 0.1667, 0.3639], ["N", 0.1667, 0.6667, 0.3507], ["N", 0.3333, 1.0, 0.3507], ["N", 0.1667, 0.1667, 0.3507], ["N", 0.3333, 0.5, 0.3507], ["N", 0.5, 0.8333, 0.3507], ["N", 0.5, 0.3333, 0.3507], ["N", 0.6667, 0.6667, 0.3507], ["N", 0.8333, 1.0, 0.3507], ["N", 0.6667, 0.1667, 0.3507], ["N", 0.8333, 0.5, 0.3507], ["N", 0.0, 0.8333, 0.3507], ["N", 1.0, 0.3333, 0.3507], ["H", 0.3333, 1.0, 0.3297], ["H", 0.1667, 0.1667, 0.3297], ["H", 0.3333, 0.5, 0.3297], ["H", 0.5, 0.8333, 0.3297], ["H", 0.6667, 0.6667, 0.3297], ["H", 0.6667, 0.1667, 0.3297], ["H", 0.8333, 0.5, 0.3297], ["H", 0.0, 0.8333, 0.3297], ["H", 1.0, 0.3333, 0.3297], ["Ga", 1.0, 0.499, 0.0067], ["Ga", 0.1749, 0.8326, 0.9999], ["Ga", 0.9937, 0.9925, 0.9962], ["Ga", 0.1709, 0.3357, 0.9984], ["Ga", 0.3348, 0.663, 0.0009], ["Ga", 0.3343, 0.1661, 0.0066], ["Ga", 0.5041, 0.4976, 0.0003], ["Ga", 0.6585, 0.8284, 0.9977], ["Ga", 0.5077, 0.0073, 0.0005], ["Ga", 0.6704, 0.3311, 0.0014], ["Ga", 0.8368, 0.6693, 0.9979], ["Ga", 0.8381, 0.1609, 0.9969], ["N", 0.1682, 0.6644, 0.0142], ["N", 0.337, 0.0011, 0.0142], ["N", 0.1634, 0.1636, 0.0114], ["N", 0.3359, 0.496, 0.0136], ["N", 0.4977, 0.8344, 0.0136], ["N", 0.5029, 0.3305, 0.0145], ["N", 0.6697, 0.6673, 0.0125], ["N", 0.8314, 0.9939, 0.0121], ["N", 0.6778, 0.1686, 0.0138], ["N", 0.8351, 0.5031, 0.0139], ["N", 0.0061, 0.8338, 0.012], ["N", 0.0026, 0.3314, 0.0125], ["Ga", 0.1684, 0.6679, 0.0543], ["Ga", 0.3341, 0.9987, 0.0543], ["Ga", 0.1636, 0.1655, 0.0531], ["Ga", 0.3338, 0.4994, 0.0533], ["Ga", 0.5008, 0.8338, 0.0532], ["Ga", 0.5016, 0.3346, 0.0544], ["Ga", 0.6677, 0.668, 0.0526], ["Ga", 0.8323, 0.9985, 0.0522], ["Ga", 0.6688, 0.1665, 0.0533], ["Ga", 0.8324, 0.5014, 0.0541], ["Ga", 0.0004, 0.8336, 0.0523], ["Ga", 0.9995, 0.3306, 0.0534], ["N", 0.0, 0.5, 0.0667], ["N", 0.1667, 0.8333, 0.0667], ["N", 0.0, 0.0, 0.0667], ["N", 0.1667, 0.3333, 0.0667], ["N", 0.3333, 0.6667, 0.0667], ["N", 0.3333, 0.1667, 0.0667], ["N", 0.5, 0.5, 0.0667], ["N", 0.6667, 0.8333, 0.0667], ["N", 0.5, 0.0, 0.0667], ["N", 0.6667, 0.3333, 0.0667], ["N", 0.8333, 0.6667, 0.0667], ["N", 0.8333, 0.1667, 0.0667], ["Ga", 0.0, 0.5, 0.107], ["Ga", 0.1667, 0.8333, 0.107], ["Ga", 0.0, 0.0, 0.107], ["Ga", 0.1667, 0.3333, 0.107], ["Ga", 0.3333, 0.6667, 0.107], ["Ga", 0.3333, 0.1667, 0.107], ["Ga", 0.5, 0.5, 0.107], ["Ga", 0.6667, 0.8333, 0.107], ["Ga", 0.5, 0.0, 0.107], ["Ga", 0.6667, 0.3333, 0.107], ["Ga", 0.8333, 0.6667, 0.107], ["Ga", 0.8333, 0.1667, 0.107], ["N", 0.1667, 0.6667, 0.1202], ["N", 0.3333, 1.0, 0.1202], ["N", 0.1667, 0.1667, 0.1202], ["N", 0.3333, 0.5, 0.1202], ["N", 0.5, 0.8333, 0.1202], ["N", 0.5, 0.3333, 0.1202], ["N", 0.6667, 0.6667, 0.1202], ["N", 0.8333, 1.0, 0.1202], ["N", 0.6667, 0.1667, 0.1202], ["N", 0.8333, 0.5, 0.1202], ["N", 0.0, 0.8333, 0.1202], ["N", 1.0, 0.3333, 0.1202], ["Ga", 0.1667, 0.6667, 0.1605], ["Ga", 0.3333, 1.0, 0.1605], ["Ga", 0.1667, 0.1667, 0.1605], ["Ga", 0.3333, 0.5, 0.1605], ["Ga", 0.5, 0.8333, 0.1605], ["Ga", 0.5, 0.3333, 0.1605], ["Ga", 0.6667, 0.6667, 0.1605], ["Ga", 0.8333, 1.0, 0.1605], ["Ga", 0.6667, 0.1667, 0.1605], ["Ga", 0.8333, 0.5, 0.1605], ["Ga", 0.0, 0.8333, 0.1605], ["Ga", 1.0, 0.3333, 0.1605], ["N", 0.0, 0.5, 0.1736], ["N", 0.1667, 0.8333, 0.1736], ["N", 0.0, 0.0, 0.1736], ["N", 0.1667, 0.3333, 0.1736], ["N", 0.3333, 0.6667, 0.1736], ["N", 0.3333, 0.1667, 0.1736], ["N", 0.5, 0.5, 0.1736], ["N", 0.6667, 0.8333, 0.1736], ["N", 0.5, 0.0, 0.1736], ["N", 0.6667, 0.3333, 0.1736], ["N", 0.8333, 0.6667, 0.1736], ["N", 0.8333, 0.1667, 0.1736], ["Ga", 0.0, 0.5, 0.2139], ["Ga", 0.1667, 0.8333, 0.2139], ["Ga", 0.0, 0.0, 0.2139], ["Ga", 0.1667, 0.3333, 0.2139], ["Ga", 0.3333, 0.6667, 0.2139], ["Ga", 0.3333, 0.1667, 0.2139], ["Ga", 0.5, 0.5, 0.2139], ["Ga", 0.6667, 0.8333, 0.2139], ["Ga", 0.5, 0.0, 0.2139], ["Ga", 0.6667, 0.3333, 0.2139], ["Ga", 0.8333, 0.6667, 0.2139], ["Ga", 0.8333, 0.1667, 0.2139], ["N", 0.1667, 0.6667, 0.2271], ["N", 0.3333, 1.0, 0.2271], ["N", 0.1667, 0.1667, 0.2271], ["N", 0.3333, 0.5, 0.2271], ["N", 0.5, 0.8333, 0.2271], ["N", 0.5, 0.3333, 0.2271], ["N", 0.6667, 0.6667, 0.2271], ["N", 0.8333, 1.0, 0.2271], ["N", 0.6667, 0.1667, 0.2271], ["N", 0.8333, 0.5, 0.2271], ["N", 0.0, 0.8333, 0.2271], ["N", 1.0, 0.3333, 0.2271], ["H", 0.3333, 1.0, 0.2481], ["H", 0.1667, 0.1667, 0.2481], ["H", 0.3333, 0.5, 0.2481], ["H", 0.5, 0.8333, 0.2481], ["H", 0.6667, 0.6667, 0.2481], ["H", 0.6667, 0.1667, 0.2481], ["H", 0.8333, 0.5, 0.2481], ["H", 0.0, 0.8333, 0.2481], ["H", 1.0, 0.3333, 0.2481], ["O", 0.5647, 0.3387, 0.7764], ["Tb", 0.8725, 0.9938, 0.8569], ["Tb", 0.5278, 0.1808, 0.8755], ["O", 0.4213, 0.8177, 0.8073], ["Tb", 0.7805, 0.9316, 0.9311], ["O", 0.6887, 0.3448, 0.9648], ["O", 0.5045, 0.4708, 0.9638], ["Tb", 0.905, 0.4142, 0.7027], ["O", 0.5821, 0.5412, 0.7171], ["O", 0.7287, 0.0585, 0.6481], ["O", 0.7959, 0.5536, 0.8607], ["O", 0.3436, 0.6784, 0.6648], ["Ta", 0.77, 0.0324, 0.7457], ["Tb", 0.8918, 0.0166, 0.6563], ["Tb", 0.6785, 0.4947, 0.937], ["N", 0.3263, 0.6538, 0.722], ["O", 0.29, 0.1615, 0.7998], ["Tb", 0.2547, 0.776, 0.6931], ["O", 0.3754, 0.6858, 0.907], ["N", 0.7817, 0.2921, 0.6084], ["O", 0.1152, 0.9252, 0.7687], ["O", 0.6192, 0.9931, 0.9145], ["Tb", 0.335, 0.0884, 0.7598], ["Tb", 0.3757, 0.5198, 0.9358], ["O", 0.6092, 0.5525, 0.8224], ["O", 0.0825, 0.2052, 0.6715], ["O", 0.0879, 0.0048, 0.8587], ["Tb", 0.4357, 0.8119, 0.76], ["N", 0.1652, 0.4866, 0.6066], ["O", 0.1721, 0.4524, 0.8275], ["O", 0.9788, 0.4691, 0.746], ["Tb", 0.2607, 0.5244, 0.8715], ["N", 0.6231, 0.912, 0.7223], ["O", 0.522, 0.0396, 0.9639], ["O", 0.9523, 0.4816, 0.8116], ["Tb", 0.5477, 0.0737, 0.7149], ["O", 0.0014, 0.1549, 0.8237], ["O", 0.1737, 0.3402, 0.9604], ["O", 0.1984, 0.6578, 0.7697], ["Tb", 0.8529, 0.6383, 0.8184], ["Ta", 0.9746, 0.315, 0.8242], ["O", 0.6187, 0.816, 0.961], ["N", 0.3558, 0.2353, 0.7233], ["O", 0.4291, 0.4808, 0.6667], ["O", 0.6912, 0.9382, 0.7795], ["O", 0.23, 0.382, 0.7533], ["Tb", 0.5994, 0.0498, 0.8087], ["Tb", 0.7031, 0.1968, 0.9376], ["O", 0.9946, 0.4658, 0.6611], ["Tb", 0.6166, 0.1712, 0.6458], ["O", 0.2072, 0.3646, 0.9063], ["Tb", 0.5264, 0.8556, 0.8767], ["Tb", 0.1565, 0.8442, 0.8718], ["O", 0.3929, 0.9518, 0.8722], ["O", 0.9738, 0.1121, 0.9066], ["O", 0.2131, 0.8342, 0.9633], ["Tb", 0.19, 0.6647, 0.816], ["Tb", 0.8606, 0.4902, 0.6322], ["O", 0.9753, 0.9683, 0.9589], ["Tb", 0.041, 0.7187, 0.7505], ["Ta", 0.1779, 0.5111, 0.7417], ["N", 0.5151, 0.6721, 0.6061], ["Tb", 0.1402, 0.2183, 0.7161], ["O", 0.8503, 0.6005, 0.7735], ["Tb", 0.9182, 0.4894, 0.8837], ["Tb", 0.5216, 0.6855, 0.6995], ["O", 0.9129, 0.3004, 0.8598], ["Tb", 0.1862, 0.4448, 0.6576], ["Tb", 0.5943, 0.7452, 0.8111], ["O", 0.3254, 0.6478, 0.9641], ["O", 0.4599, 0.9755, 0.6731], ["Tb", 0.519, 0.852, 0.6427], ["O", 0.8201, 0.2202, 0.7978], ["O", 0.6729, 0.787, 0.6625], ["O", 0.6689, 0.9575, 0.8416], ["O", 0.9534, 0.3728, 0.9205], ["O", 0.5424, 0.5263, 0.9089], ["O", 0.3219, 0.9115, 0.7289], ["Tb", 0.5102, 0.3623, 0.6906], ["O", 0.1433, 0.6296, 0.8644], ["O", 0.1013, 0.4009, 0.707], ["Tb", 0.0818, 0.9941, 0.8099], ["O", 0.9747, 0.0048, 0.6184], ["O", 0.8348, 0.8312, 0.8258], ["O", 0.0321, 0.6593, 0.7061], ["O", 0.5188, 0.0528, 0.7657], ["Tb", 0.4073, 0.8415, 0.9414], ["Tb", 0.2034, 0.1635, 0.8888], ["N", 0.8703, 0.1604, 0.9583], ["O", 0.6876, 0.3356, 0.906], ["O", 0.8497, 0.6677, 0.9604], ["O", 0.6652, 0.2741, 0.6904], ["O", 0.0905, 0.7958, 0.8254], ["O", 0.9987, 0.6993, 0.9038], ["O", 0.4852, 0.9965, 0.6148], ["O", 0.2123, 0.9998, 0.9098], ["O", 0.5842, 0.2115, 0.8334], ["O", 0.4676, 0.6553, 0.8537], ["Ta", 0.0246, 0.2631, 0.9323], ["O", 0.403, 0.2739, 0.8658], ["Tb", 0.4708, 0.4513, 0.7554], ["Tb", 0.616, 0.5992, 0.6387], ["Tb", 0.7903, 0.374, 0.7735], ["O", 0.7324, 0.8305, 0.889], ["O", 0.939, 0.0524, 0.7326], ["O", 0.6449, 0.4067, 0.6461], ["Tb", 0.6379, 0.613, 0.8701], ["Tb", 0.4772, 0.3196, 0.8197], ["Tb", 0.0549, 0.839, 0.9385], ["O", 0.8201, 0.6545, 0.6155], ["O", 0.4937, 0.6463, 0.7719], ["O", 0.7721, 0.2019, 0.7362]]}, "definitions": "The barrier for holes is the channel's valence edge less the insulator's, and that for electrons is the insulator's conduction edge less the channel's. By our own rule, the glass's valence edge passes over one filled level for every 20 anions, which in oxides usually puts it 0.2 to 0.7 eV under the highest, and with nitrogen can put it further. Its conduction edge passes over up to as many empty levels that are spread over fewer than ten atoms.", "run_times": ["r²SCAN and HSE06 on the channel's crystal in our DFT code (4 atoms): 11 s on 16 vCPUs (Intel Xeon).", "melt, quench and vibrations of the glass with PET-MAD, 6 runs (101 atoms): 936 to 1,481 s each on 4 vCPUs (AMD EPYC, Intel Xeon).", "r²SCAN relaxation of the glass in our DFT code, 6 runs (101 atoms): 205 to 539 s each on 16 vCPUs (AMD EPYC, Intel Xeon).", "levels of the glass in our DFT code, once with HSE06 and twice with dielectric-dependent PBE0, 6 runs (101 atoms): 246 to 624 s each on 16 vCPUs (AMD EPYC, Intel Xeon).", "melt and quench of the insulator on the channel with PET-MAD, 10 runs (280 atoms): 684 to 1,571 s each on 16 vCPUs (AMD EPYC, Intel Xeon).", "r²SCAN relaxation of the stack in our DFT code, 10 runs (370 atoms): 398 to 1,507 s each on 16 vCPUs (AMD EPYC, Intel Xeon)."]}